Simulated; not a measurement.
{"formula": "ScNi4Au", "space_group": "F-43m", "property": "plasma frequency and Fermi velocity", "method": {"name": "r²SCAN", "program": "The DFT code and BoltzTraP2 26.3.1", "known_error": "In our tests on 28 metals, its plasma frequencies missed the measured ones by 13% in the median and were mostly too high, most of all in the magnets Fe and FeSn, at 1.7 and 2.6 times the measured."}, "notes": ["BoltzTraP2 interpolated the bands from 104 irreducible k-points. The sums over the Fermi surface are at 300 K, without spin–orbit coupling. The plasma frequency is Drude's, unscreened. All electrons are taken to have one mean free path λ, which isn't calculated. Correlations that make electrons heavier are left out.", "These are the figures of the magnetic order that is given, and can change much with that order."], "caution": "The crystal's structure or ground state is in some doubt; see the notes after the results.", "structure": {"cell": {"a": 6.764}, "sites": [["Sc", "4a", 0, 0, 0], ["Ni", "16e", 0.6246, 0.6246, 0.6246], ["Au", "4c", 0.25, 0.25, 0.25]], "relaxed_in": "r²SCAN", "starting_structure": "a calculated one from the Materials Project"}, "values": {"plasma_frequency_eV": 3.2, "rms_fermi_velocity_1e5_m_per_s": 2.31, "resistivity_times_mean_free_path_1e-16_ohm_m2": 13.9, "spin_polarisation_of_current_percent": -4}, "ground_state": {"method": "r²SCAN", "program": "dft", "energy_above_hull_meV_per_atom": 0, "magnetic_order": "ferromagnetic", "kind_of_order_is_decided_in_this_method": false}, "notes_on_the_results": {"notes": ["The mean plasma frequency is 2.22 eV for the majority spin and 2.31 eV for the minority spin, which add in squares. In these sums the two spins have 0.15 and 0.79 states per eV and atom, with root-mean-square velocities of 3.98 and 1.82 × 10⁵ m/s. With one relaxation time, the current's spin polarisation is 4%, in favour of the minority spin.", "The remaining notes are on the crystal's structure and ground state.", "The magnetic order is undecided, since the lowest states are too close to rank with confidence. DFT often gives a metal weak moments that the real one lacks, so this one's may not be real."]}, "run_times": {"this_property": ["r²SCAN single point with band energies, 2 runs (6 atoms, 11×11×11 k-mesh, spin-polarised): 46 s (bands at 104 k-points) and 70 s (bands at 45 k-points) on 4 vCPUs.", "r²SCAN single point with band energies (6 atoms, 11×11×11 k-mesh, bands at 320 k-points, spin-polarised): 48 s on 16 vCPUs (AMD EPYC).", "BoltzTraP2, band interpolation and Boltzmann transport, 2 runs (6 atoms): 8 s (13 bands, 45 irreducible k-points) and 9 s (14 bands, 104 irreducible k-points) on 4 vCPUs (Intel Xeon).", "Together these used 22 vCPU-minutes."]}}